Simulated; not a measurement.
{"formula": "InSn2Te4", "space_group": "I-42d", "property": "electric field gradients and quadrupole couplings", "method": {"name": "r²SCAN+rVV10", "program": "dft", "known_error": "In our tests on 74 crystals, 83 quadrupole couplings of various elements lay typically 10% from the measured ones, and within 25% four times in five, though small ones can be far off."}, "notes": ["The gradients are for atoms at rest. Vzz is the tensor's principal value of largest size. A coupling is the size of eQVzz/h, for the isotope's tabulated quadrupole moment Q (Stone, IAEA, INDC(NDS)-0833, 2021).", "Spin–orbit coupling is left out, which can move the gradients at and beside In, Sn and Te. In our tests it moved some heavy elements' by next to nothing, and Bi's in Bi₂Se₃ by over half."], "caution": "Some of these results are doubtful; see the notes after them.", "values": {"sites": {"In": {"Vzz_1e21_V_per_m2": 12.2, "asymmetry": 0.0, "Vzz_axis": "along c", "isotope": "115In", "quadrupole_coupling_size_MHz": 228, "highest_NQR_line_MHz": 38.1}, "Sn": {"Vzz_1e21_V_per_m2": 2.05, "asymmetry": 0.35}, "Te": {"Vzz_1e21_V_per_m2": -23.0, "asymmetry": 0.56}}}, "structure": {"cell": {"a": 10.503, "c": 8.579}, "sites": [["In", "4a", 0, 0, 0], ["Sn", "8d", 0.2652, 0.25, 0.125], ["Te", "16e", 0.0383, 0.2519, 0.8799]], "relaxed_in": "r²SCAN+rVV10", "starting_structure": "a calculated one from the Alexandria database"}, "ground_state": {"method": "r²SCAN+rVV10", "program": "dft", "energy_above_hull_meV_per_atom": 56, "magnetic_order": "none"}, "notes_on_the_results": {"notes": ["By Löwdin's projections, In's p orbital along the axis of Vzz holds 0.50 electrons, and the two across it 0.60 each on average. These counts move charge from anions to cations, so they compare only between sites with like neighbours, and to about 0.03 electron. In our tests an imbalance of under 0.2 electron followed the gradient poorly.", "At Sn and Te, a coarser mesh of k-points may change the gradient by up to a quarter, or by 0.04 × 10²¹ V/m² where it is small."]}, "run_times": {"this_property": ["r²SCAN+rVV10 single point with electric field gradients, 2 runs (14 atoms): 20 s (192 k-points) and 30 s (432 k-points) on 16 vCPUs (AMD EPYC).", "r²SCAN+rVV10 single point (14 atoms, 192 k-points): 28 s on 16 vCPUs (AMD EPYC).", "Together these used 21 vCPU-minutes."]}}